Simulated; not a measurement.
{"property": "capture of carriers at a defect's level", "host": "Hf₀.₅Zr₀.₅O₂ in hafnia's polar orthorhombic form, with Hf and Zr in alternate (001) planes", "formula": "HfZrO4", "space_group": "Pc", "defect": "Si on a site of Hf next to a vacancy of O", "symbol": "Si_Hf–v_O", "level": "(+1/0)", "lies_on": "site 2 of O's 4 kinds (2 Hf and 1 Zr at a mean 2.11 Å in the crystal)", "method": "Every value is calculated by DFT, and not measured, in our plane-wave PAW DFT code. Each is under its method's name: the screened hybrid HSE06; DD-r²SCAN, which is r²SCAN with a share of 1/ε∞ = 0.205 of unscreened exact exchange; the middle-range hybrid HISS; or plain r²SCAN, whose gap is too narrow. The cell has 144 sites, on r²SCAN's lattice, with one mean-value k-point and smooth cutoffs centred on 510 eV (HSE06 and HISS) and 540 eV (DD-r²SCAN and r²SCAN). Each charge's start came from a search of many sites, shapes and spins in r²SCAN and HSE06, on an earlier build. HSE06 relaxed those starts. To find two states that a downhill path joins, one charge's structure is then given the other charge and relaxed. Each method relaxed both states at those spins, and followed each along the line through the minima, with closed shells kept unpolarised. Lower electronic states were searched for at both minima's structures, and not at the other points. The points take a looser SCF tolerance than the default, which moved a test's energy by under 0.2 meV. Where the carrier leaves its orbital on the defect, the difference of the two curves is extended as a straight line. Levels have Kumagai and Oba's correction (Phys. Rev. B 89, 195205), and count from that method's own band edges. The ions beyond the cell are added, as a second vibration that a point charge displaces, to the relaxation energies, Huang–Rhys factors, light, barriers and cross-sections. Cross-sections follow Alkauskas, Yan and Van de Walle (Phys. Rev. B 90, 075202), on each method's anharmonic curves. All take HSE06's electron–phonon coupling with the bands within 26 meV of the edge, uncorrected for the cell's charge, and a point charge's Sommerfeld factor at HSE06's harmonic mean mass. That analysis is by our own code. There is no spin–orbit coupling, dispersion term, vibrational entropy or narrowing of the gap by vibrations.", "lab_check": {"result": "This kind missed most of the marks that were set before it was compared with measurements. Only its levels passed. The figures are HSE06's, mostly for Si, Ge and GaN, and no gate oxide or silicon nitride was checked.", "levels": "Passed in HSE06 and DD-r²SCAN, and missed in the other two. 55 of 57 were found, and missed by 0.13 eV on average (10% of the gap), and by up to 0.67. DD-r²SCAN's missed by 0.13, HISS's by 0.18 and r²SCAN's by 0.28. Differences within a host missed by 0.14 eV, which is 90% of their mean size, though those over 0.2 eV had the right sign in 93% of pairs. The only three in oxides (Ga₂O₃ and ZnO) were all about 0.4 eV too shallow (34 to 71% of their depth). HSE06's gaps of GaN and AlN are 8% too narrow, and the other hybrids' 5 to 16% too wide. Oxides' gaps may be further off.", "relaxation_energies": "Missed. 20 were too large by 0.17 eV on average (53% of the measured mean), as an offset and not a factor, and the other hybrids' were larger still. In GaN about 0.07 eV of that comes from how the measured ones are defined. Changes within a host were good to 28%, and those over 0.1 eV had the right sign in 96% of pairs. Ten phonon energies were 37% too low, largely as they leave out the ions beyond the cell.", "light": "Missed. All 16 energies were too low, by 0.45 eV on average (17%; DD-r²SCAN's missed by 12% and HISS's by 11%) and by up to 1.3 in ZnO, though changes over 0.2 eV within a host all had the right sign. Ten widths in GaN were within 11% on average, but their order was unreliable.", "cross_sections": "Missed badly. 30 of 44 got a value. The 16 that release under three times their relaxation energy were off by a median factor of 10, and by up to 10⁵. The other 14 were off by a median factor of about 6,000, and by up to 10¹⁰ or more, nearly all too low, as were all 7 at attractive centres.", "barriers": "Missed. The cross-sections' own had a value for only 11, which missed by 0.02 eV on average, or as much as their size. Of the 16 classical barriers on the curves, 8 were under 0.1 eV, and the rest were 0.12 to 2.3 eV. So a high barrier or a small cross-section here doesn't show that the real capture is slow."}, "known_error": "A random sample, of 69 levels of 25 defects, was repeated in HSE06 in a cell about twice as large, at one k-point. In gaps over 2 eV the levels moved by 0.3% of the gap on average, the relaxation energies by 1.5% of their mean and the barriers by 5% of theirs. In narrower gaps those were 1.3%, 7% and 27%, the last mostly in a few cases. Cross-sections typically moved under twofold, but at worst by over 10⁵ (in Ge). By the later, fuller set of those repeats, about one in nine distances between the minima, and one in seven Huang–Rhys factors, moved by 10% or more. Searching 26 crossings in all coordinates changed their barriers by about 20% of their mean, and lowered 5 by over 0.1 eV. In a small cell, VASP's HSE06 repeated 172 sums of the two relaxation energies to 0.3% of their mean in the wider gaps, and to 0.5% in the narrower. In one more it ended in another electronic state, and was 55% higher. A barrier that rests on an extended curve is rough. Searching 61 defects again, with three times the random moves, found a lower state at 7 of their 183 stable charges (4%).", "definitions": "Q is the mass-weighted distance along the straight line from the higher charge's minimum (x = 0) to the lower's (x = 1). A charge's relaxation energy is its energy at the other's structure above its own minimum. Its phonon energy is from the cell's curvature along Q about that minimum, and its Huang–Rhys factor counts the phonons in its relaxation. A barrier on the curves is the least classical energy at which the two states meet, with the carrier at its band's edge. Tunnelling or a crossing off the line can make a real activation energy far lower, and a repulsive centre's field adds to it. Marcus's is (released − λ)²/4λ, for the mean relaxation energy λ, where the two are within twofold. A capture is inverted if it releases more than the final charge's relaxation energy. Light's energies are vertical ones, between the level and that band's edge. They're given where they lie in the gap and both charges keep the carrier on the defect, and don't show that it glows. A width is at half height, for a Gaussian. It takes one vibration along the line for all those in the cell, and so is narrower than they would give wherever soft and stiff ones both take part. A cross-section is for direct capture by many phonons alone, into one final structure, and is the coefficient over √(3kT/m), with the density-of-states mass. It leaves out capture through excited or hydrogen-like states, other vibrations, Auger capture and light, so a real one can be far larger. The carrier is taken to be in its band, though many oxides trap holes by themselves. A host's atom between the sites, with an empty site beside it, has sometimes just swung aside by about 1 Å, with its bonds whole. A small v is a vacancy.", "notes_with_values_in_HSE06_unless_they_name_another_method": ["In this host HSE06 traps a hole with no defect, about 0.35 eV from its band's edge. So a defect binds one only by as much as its level is deeper than that.", "Some of these results are doubtful; see the notes after them."], "band_gap_eV": {"HSE06": 5.62, "DD-r²SCAN": 6.33, "HISS": 6.49, "r²SCAN": 4.47}, "level_above_valence_band_eV": {"HSE06": 2.72, "DD-r²SCAN": 3.2, "HISS": 3.42, "r²SCAN": 2.01}, "distance_between_the_minima_u½Å": {"HSE06": 3.35, "DD-r²SCAN": 3.3, "HISS": 3.39, "r²SCAN": 3.29}, "longest_move_of_an_atom_Å": {"HSE06": 0.31, "DD-r²SCAN": 0.31, "HISS": 0.32, "r²SCAN": 0.31}, "part_of_each_relaxation_energy_from_ions_beyond_the_cell_eV": 0.29, "states": [{"charge": 1, "net_spin_μB": 1, "structure_in_HSE06": "One Si lies between the sites, with 3 O at 1.63 to 1.72 Å. A 3-fold site of O is empty, 1.98 Å from the Si. A 7-fold site of Hf is empty, 1.12 Å from the Si. The two empty sites are 2.04 Å apart.", "relaxation_energy_eV": {"HSE06": 1.41, "DD-r²SCAN": 1.45, "HISS": 1.55, "r²SCAN": 1.31}, "phonon_energy_meV": {"HSE06": 28, "DD-r²SCAN": 29, "HISS": 29, "r²SCAN": 27}, "Huang_Rhys_factor": {"HSE06": 44.0, "DD-r²SCAN": 44.0, "HISS": 47.0, "r²SCAN": 41.0}}, {"charge": 0, "net_spin_μB": 0, "structure_in_HSE06": "One Si lies between the sites, with 3 O at 1.69 to 1.82 Å and 1 Hf at 2.92 Å. A 3-fold site of O is empty, 1.72 Å from the Si. A 7-fold site of Hf is empty, 1.23 Å from the Si. The two empty sites are 2.04 Å apart.", "relaxation_energy_eV": {"HSE06": 1.5, "DD-r²SCAN": 1.53, "HISS": 1.62, "r²SCAN": 1.41}, "phonon_energy_meV": {"HSE06": 33, "DD-r²SCAN": 33, "HISS": 34, "r²SCAN": 32}, "Huang_Rhys_factor": {"HSE06": 40.0, "DD-r²SCAN": 41.0, "HISS": 43.0, "r²SCAN": 38.0}}], "electron_capture": {"reaction": "Si_Hf–v_O(+1) + e⁻ → Si_Hf–v_O(0)", "centre": "attractive", "energy_released_eV": {"HSE06": 2.89, "DD-r²SCAN": 3.13, "HISS": 3.08, "r²SCAN": 2.46}, "Marcus's_barrier_eV": {"HSE06": 0.35, "DD-r²SCAN": 0.45, "HISS": 0.35, "r²SCAN": 0.22}, "emitted_light_eV": {"HSE06": 1.39, "DD-r²SCAN": 1.6, "HISS": 1.46, "r²SCAN": 1.05}, "its_width_at_0_K_eV": {"HSE06": 0.55, "DD-r²SCAN": 0.56, "HISS": 0.57, "r²SCAN": 0.54}, "absorbed_light_that_frees_the_carrier_eV": {"HSE06": 4.3, "DD-r²SCAN": 4.58, "HISS": 4.63, "r²SCAN": 3.77}, "doubts_on_the_cross_section": "With the coupling at Si_Hf–v_O(+1) instead, HSE06 gives 2.1e-19 cm². An attractive centre often captures much faster through its hydrogen-like states.", "direct_multiphonon_cross_section_at_300_K_cm²": {"HSE06": 1.9e-17, "DD-r²SCAN": 1.1e-18, "HISS": 1.3e-17, "r²SCAN": 6.8e-16}, "its_range_among_the_hybrids_in_decades": 1.2, "in_HSE06": {"coupling_eV_per_u½Å": 0.03, "coupling_taken_at": "Si_Hf–v_O(0)", "Sommerfeld_factor_at_300_K": 9.2, "coefficient_at_300_K_cm³_per_s": 1.6e-10, "cross_section_cm²": {"150 K": 3.6e-18, "450 K": 8.8e-17}, "its_activation_energy_near_300_K_eV": 0.09}}, "hole_capture": {"reaction": "Si_Hf–v_O(0) + h⁺ → Si_Hf–v_O(+1)", "centre": "neutral", "energy_released_eV": {"HSE06": 2.72, "DD-r²SCAN": 3.2, "HISS": 3.42, "r²SCAN": 2.01}, "Marcus's_barrier_eV": {"HSE06": 0.28, "DD-r²SCAN": 0.49, "HISS": 0.53, "r²SCAN": 0.08}, "emitted_light_eV": {"HSE06": 1.32, "DD-r²SCAN": 1.75, "HISS": 1.87, "r²SCAN": 0.7}, "its_width_at_0_K_eV": {"HSE06": 0.55, "DD-r²SCAN": 0.56, "HISS": 0.58, "r²SCAN": 0.52}, "absorbed_light_that_frees_the_carrier_eV": {"HSE06": 4.23, "DD-r²SCAN": 4.73, "HISS": 5.03, "r²SCAN": 3.42}, "direct_multiphonon_cross_section_at_300_K_cm²": {"HSE06": 1.1e-19, "DD-r²SCAN": 3.5e-22, "HISS": 1.3e-22, "r²SCAN": 6.2e-17}, "its_range_among_the_hybrids_in_decades": 2.9, "in_HSE06": {"coupling_eV_per_u½Å": 0.006, "coupling_taken_at": "Si_Hf–v_O(+1)", "Sommerfeld_factor_at_300_K": 1.0, "coefficient_at_300_K_cm³_per_s": 8.4e-13, "cross_section_cm²": {"150 K": 2.7e-20, "450 K": 4.8e-19}, "its_activation_energy_near_300_K_eV": 0.08}}, "agreement_between_methods": {"the_level_lies": {"in the gap's lower half": "HSE06 and r²SCAN", "in the gap's upper half": "DD-r²SCAN and HISS"}, "the_lower_barrier_on_the_curves_is": {"neither, within 0.05 eV or both too high": "HSE06", "the electron's": "DD-r²SCAN and HISS", "the hole's": "r²SCAN"}, "the_electron's_capture_is": {"inverted": "HSE06, DD-r²SCAN, HISS and r²SCAN"}, "the_hole's_capture_is": {"inverted": "HSE06, DD-r²SCAN, HISS and r²SCAN"}, "range_of_λ_among_the_hybrids_as_percent_of_its_mean": 8}, "atoms_in_HSE06": {"orbital_that_takes_the_carrier": "By Löwdin's projections at x = 0.5 and one k-point, which can make like atoms differ, it has 54% on Si1 (mostly p), 6% on Hf1 (mostly d) and 6% on O3 (mostly p), and 1% on the half of the atoms that is furthest from the defect.", "bonds_and_near_distances_that_change_most_Å_from_+1_to_0": ["Hf1–Si1 3.320 → 2.923", "Zr1–Si1 4.199 → 3.921", "Zr3–O3 2.279 → 2.132", "Hf1–O11 2.986 → 3.130", "Zr1–Hf1 3.761 → 3.646", "O3–Si1 1.717 → 1.824", "Zr2–O3 2.389 → 2.316", "O2–Si1 1.636 → 1.706"], "shortest_distances_between_a_vacancy's_neighbours_Å": ["Hf–Si 3.32 → 2.92 (3.77 in the perfect crystal)", "Zr–Hf 3.76 → 3.65 (3.43 in the perfect crystal)", "Zr–Si 4.20 → 3.92 (3.72 in the perfect crystal)"], "columns": "atom | place at x = 0, in Å from the defect's middle | move to x = 1, in Å | moments at x = 0 and 1, in μB | Bader charges likewise", "nearest_atoms": ["Si1 | -0.12 -0.26 0.78 | -0.16 0.22 -0.14 | 0.56 0.00 | 2.49 1.86", "O1 | 0.99 0.28 1.83 | -0.07 0.02 -0.06 | 0.06 0.00 | -1.55 -1.54", "O2 | -0.82 -1.67 1.24 | -0.06 0.12 -0.07 | 0.05 0.00 | -1.55 -1.54", "O3 | -1.35 0.76 1.41 | -0.15 0.09 0.26 | 0.08 0.00 | -1.57 -1.54", "O4 | 2.16 0.48 -0.92 | 0.09 -0.01 -0.02 | 0.05 0.00 | -1.33 -1.32", "O5 | -1.08 3.05 -1.28 | 0.01 0.09 -0.01 | 0.01 0.00 | -1.40 -1.41", "Zr1 | 0.29 2.05 -2.71 | -0.01 -0.03 0.05 | 0.03 0.00 | 2.71 2.71", "O6 | 1.71 -2.22 -1.37 | 0.01 -0.01 -0.02 | 0.00 0.00 | -1.34 -1.34", "Hf1 | -2.34 2.08 -0.01 | 0.10 -0.05 -0.01 | 0.03 0.00 | 2.74 2.69", "O7 | 1.81 -2.15 1.36 | 0.00 -0.02 -0.01 | 0.00 0.00 | -1.34 -1.33", "O8 | -1.22 -1.82 -1.38 | -0.02 -0.04 -0.04 | 0.03 0.00 | -1.34 -1.33", "O9 | -2.94 0.34 -0.81 | -0.04 -0.03 0.05 | 0.01 0.00 | -1.38 -1.39", "O10 | -1.52 0.99 -3.25 | -0.02 0.01 0.02 | 0.00 0.00 | -1.38 -1.38", "Zr2 | 0.20 2.12 2.61 | 0.01 -0.03 0.02 | 0.01 0.00 | 2.73 2.73", "Zr3 | -2.55 -0.76 2.61 | 0.00 0.00 -0.03 | 0.01 0.00 | 2.73 2.73", "O11 | -4.10 0.39 1.71 | -0.09 -0.06 0.04 | 0.00 0.00 | -1.38 -1.38"]}, "curves_in_HSE06": {"columns": "x | Q in u½Å | the cell's energy in eV above its own minimum, of Si_Hf–v_O(+1) | of Si_Hf–v_O(0). Brackets mark a point that the curve leaves out, as one charge's electrons are changing their state there or before it, and a dash one that wasn't obtained.", "points": ["-1.66 | -5.55 | 2.607 | (5.814)", "-1.21 | -4.06 | 1.400 | (4.421)", "-0.78 | -2.61 | 0.590 | 3.194", "-0.36 | -1.21 | 0.131 | 2.080", "0.00 | 0.00 | 0.000 | 1.218", "0.25 | 0.84 | 0.066 | 0.721", "0.50 | 1.67 | 0.270 | 0.336", "0.75 | 2.51 | 0.620 | 0.088", "1.00 | 3.35 | 1.123 | 0.000", "1.32 | 4.41 | 1.983 | 0.156", "1.62 | 5.43 | 3.000 | 0.615", "1.92 | 6.44 | (4.114) | 1.416", "2.23 | 7.47 | – | 2.620"]}, "host_crystal": {"primitive_cell_Å": ["0.0000 5.0511 0.0000", "-0.0077 0.0000 5.0781", "5.2654 0.0000 -0.0080"], "supercell_matrix": [[-2, 1, -1], [1, -2, -1], [-1, -2, 1]], "nearest_image_Å": 12.5, "means_over_directions_in_r²SCAN": {"optical_permittivity": 4.88, "static_permittivity": 23.6, "mean_longitudinal_optical_phonon_meV": 83}, "masses_of_one_band_and_valley_in_HSE06": {"electron": {"density_of_states": 1.8, "harmonic_mean": 1.8}, "hole": {"density_of_states": 2.5, "harmonic_mean": 1.7}}}, "notes_on_the_results": {"notes_with_values_in_HSE06_unless_they_name_another_method": ["This Si_Hf–v_O(+1) lies 1.35 eV above the lowest that was found at that charge, which lies on site 3 of O's 4 kinds (2 Hf and 2 Zr at a mean 2.19 Å in the crystal). The level between the two charges' lowest states, which needs a change of site, is at 4.08 eV from the valence band's edge.", "In Si_Hf–v_O(+1), Si has left its site.", "Si_Hf–v_O(+1) is never the lowest charge (a negative U), by at least 0.07 eV: +2 and 0 are equal at 4.14 eV from the valence band's edge, though their lowest states and its own aren't all on one kind of site.", "In Si_Hf–v_O(0), Si has left its site."]}, "run_times": ["HSE06 relaxation and search for lower electronic states in our DFT code, 4 runs (143 atoms): 30 to 32 s each on one H100.", "HSE06 in our DFT code: both charges' relaxations, the points of both curves, and the searches for lower electronic states (143 atoms): 252 s on one H100.", "HSE06 relaxation of the perfect supercell, and band edges in the primitive cell, in our DFT code (144 atoms): 24 s on one H200.", "HSE06 electron–phonon couplings with the band edges in our DFT code (143 atoms): 154 s on one H100.", "DD-r²SCAN in our DFT code: both charges' relaxations, the points of both curves, and the searches for lower electronic states (143 atoms): 243 s on one H100.", "DD-r²SCAN relaxation of the perfect supercell, and band edges in the primitive cell, in our DFT code (144 atoms): 24 s on one H200.", "HISS in our DFT code: both charges' relaxations, the points of both curves, and the searches for lower electronic states (143 atoms): 279 s on one H100.", "HISS relaxation of the perfect supercell, and band edges in the primitive cell, in our DFT code (144 atoms): 34 s on one H200.", "r²SCAN in our DFT code: both charges' relaxations, the points of both curves, and the searches for lower electronic states (143 atoms): 1,174 s on 32 vCPUs (AMD EPYC 9755).", "r²SCAN relaxation of the perfect supercell, and band edges in the primitive cell, in our DFT code (144 atoms): 17 s on 32 vCPUs (AMD EPYC)."]}